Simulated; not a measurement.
{"formula": "SrCr(PO4)2", "space_group": "C2/m", "property": "electric field gradients and quadrupole couplings", "method": {"name": "r²SCAN+U (U = 1 eV on Cr)", "program": "dft", "known_error": "In our tests on 74 crystals, none a known magnet or with a U, 83 quadrupole couplings lay typically 10% from the measured ones, but small ones can be far off, and in four salts with nearly degenerate d orbitals Fe's Mössbauer splittings were mostly 1.6 to 3 times too large."}, "notes": ["The gradients are for atoms at rest. Vzz is the tensor's principal value of largest size. A coupling is the size of eQVzz/h, for the isotope's tabulated quadrupole moment Q (Stone, IAEA, INDC(NDS)-0833, 2021). A site's number counts its element's sites in the structure's order.", "The gradients are those of the magnetic state, whose order, uneven filling of the orbitals or slight distortion can give a site a gradient or an asymmetry that the structure's symmetry forbids. Where it makes a site's atoms differ, the largest is given. An NQR line leaves out the hyperfine field of that order, which would split it.", "The remaining notes are on the crystal's structure and ground state.", "r²SCAN+U can choose the wrong magnetic order, or give one to a crystal that really has none."], "caution": "The crystal's structure or ground state is in some doubt; see the notes after the results.", "structure": {"cell": {"a": 7.847, "b": 5.166, "c": 7.358, "beta": 94.75}, "sites": [["Sr", "2a", 0, 0, 0], ["Cr", "2c", 0, 0, 0.5], ["P", "4i", 0.3713, 0, 0.7123], ["O", "4i", 0.2327, 0, 0.5494], ["O", "4i", 0.3074, 0, 0.9], ["O", "8j", 0.0192, 0.2544, 0.3086]], "relaxed_in": "r²SCAN+U (U = 1 eV on Cr)", "starting_structure": "a calculated one from the Open Quantum Materials Database"}, "values": {"sites": {"Sr": {"Vzz_1e21_V_per_m2": -8.17, "asymmetry": 0.24, "isotope": "87Sr", "quadrupole_coupling_size_MHz": 60.3, "highest_NQR_line_MHz": 9.99}, "Cr": {"Vzz_1e21_V_per_m2": 6.87, "asymmetry": 0.69, "isotope": "53Cr", "quadrupole_coupling_size_MHz": 24.9, "highest_NQR_line_MHz": 13.4}, "P": {"Vzz_1e21_V_per_m2": -2.76, "asymmetry": 0.62}, "O1": {"Vzz_1e21_V_per_m2": 8.76, "asymmetry": 0.44, "Vzz_axis": "towards a neighbouring P", "isotope": "17O", "quadrupole_coupling_size_MHz": 5.42, "highest_NQR_line_MHz": 1.57}, "O2": {"Vzz_1e21_V_per_m2": 7.64, "asymmetry": 0.1, "Vzz_axis": "towards a neighbouring P", "isotope": "17O", "quadrupole_coupling_size_MHz": 4.73, "highest_NQR_line_MHz": 1.42}, "O3": {"Vzz_1e21_V_per_m2": 9.66, "asymmetry": 0.43, "Vzz_axis": "at 13° to its shortest bond (to P)", "isotope": "17O", "quadrupole_coupling_size_MHz": 5.98, "highest_NQR_line_MHz": 1.74}}}, "ground_state": {"method": "r²SCAN+U", "program": "dft", "energy_above_hull_meV_per_atom": 11, "magnetic_order": "ferromagnetic", "kind_of_order_is_decided_in_this_method": false}, "notes_on_the_results": {"notes": ["By Löwdin's projections, O1's p orbital along the axis of Vzz holds 1.54 electrons, and the two across it 1.72 each on average; O2's p orbital along the axis of Vzz holds 1.56 electrons, and the two across it 1.75 each on average; O3's p orbital along the axis of Vzz holds 1.53 electrons, and the two across it 1.76 each on average. These counts move charge from anions to cations, so they compare only between sites with like neighbours, and to about 0.03 electron. In our tests such counts followed large changes of a gradient, but not always those of about 10%.", "The remaining notes are on the crystal's structure and ground state.", "The magnetic order is undecided, since the lowest states are too close to rank with confidence.", "The gap depends on the order: in r²SCAN+U and on the same k-points, another state, with opposed spins and no net moment, has a gap that is 0.37 eV wider.", "The electrons with a U may settle in several states, and this is the lowest that a search found in this cell.", "In our tests on oxides of tetravalent or pentavalent Cr, so narrow a gap in r²SCAN with a U was typically a quarter of HSE06's. So it may be several times too narrow, though the only one that we could set against measurement was too wide."]}, "run_times": {"this_property": ["r²SCAN+U single point with electric field gradients (12 atoms, 288 k-points, spin-polarised): 12 s on 16 vCPUs (AMD EPYC).", "r²SCAN+U single point (12 atoms, 288 k-points, spin-polarised): 18 s on 16 vCPUs (AMD EPYC).", "Together these used 8.0 vCPU-minutes."]}}